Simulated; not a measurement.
{"formula": "BaY2Si3O10", "space_group": "P2_1/m", "property": "quasiparticle band gap", "method": {"name": "G₀W₀ from r²SCAN, without phonons or spin–orbit coupling, but for the values that name the coupling", "program": "dft", "known_error": "In our tests on 11 crystals to which it gave over 7 eV, G₀W₀ from r²SCAN missed the measured band gap by 0.45 eV on average and by up to 0.9, and was too wide in all five oxides and too narrow in three of four fluorides."}, "notes": ["For the gap with spin–orbit coupling, each band edge is moved as the coupling moves it in r²SCAN.", "Excitons absorb light below this gap: by some tens of meV in a covalent semiconductor, by up to several tenths of an eV in an oxide, and by 1 to 4 eV where molecular ions or separate groups, such as NO₂⁻ or VO₄³⁻, hold them.", "The DFT code gives the quasiparticle levels, and our own scripts extrapolate them in plane waves and k-points and interpolate them onto a denser mesh of k-points.", "Coordinates of k are in the reciprocal axes of the conventional cell."], "caution": "Some of these results are doubtful; see the notes after them.", "structure": {"cell": {"a": 5.414, "b": 12.2, "c": 6.867, "beta": 106.5}, "sites": [["Ba", "2e", 0.2381, 0.25, 0.4827], ["Y", "4f", 0.1581, 0.599, 0.1842], ["Si", "2e", 0.418, 0.25, 0.0119], ["Si", "4f", 0.3045, 0.5615, 0.7135], ["O", "2e", 0.1249, 0.25, 0.8656], ["O", "2e", 0.6281, 0.25, 0.8858], ["O", "4f", 0.1032, 0.5506, 0.8514], ["O", "4f", 0.1637, 0.6229, 0.5033], ["O", "4f", 0.4326, 0.0547, 0.6903], ["O", "4f", 0.4523, 0.1428, 0.1613]], "relaxed_in": "r²SCAN", "starting_structure": "a measured one from the Crystallography Open Database"}, "values": {"band_gap_eV": 7.77, "gap_type": "indirect, but nearly direct", "valence_top_at": "zone-boundary point k = (0, 0, 0.5)", "conduction_bottom_at": "Γ", "least_direct_gap_eV": 7.79, "least_direct_gap_at": "Γ", "numerical_error_eV": 0.09, "quasiparticle_weight_at_valence_top": 0.79, "quasiparticle_weight_at_conduction_bottom": 0.86, "gap_between_the_same_states_in_r²SCAN_eV": 5.63, "gap_between_the_same_states_with_bare_exchange_eV": 15.1, "band_gap_with_spin_orbit_eV": 7.77, "least_direct_gap_with_spin_orbit_eV": 7.79}, "ground_state": {"method": "r²SCAN", "program": "dft", "energy_above_hull_meV_per_atom": 0, "band_gap_eV": 5.63, "magnetic_order": "none"}, "notes_on_the_results": {"notes": ["Those differ slightly, which adds to the error of any difference between the runs, and can by itself fail a check.", "Other k-points, in another valley or along a flat band, lie so near an edge in energy that whether the gap is direct is too close to tell. Taken at face value, the valence band is 0.02 eV lower at Γ than at the zone-boundary point k = (0, 0, 0.5).", "On 16 k-points, with the screening and the empty bands cut off at 100 eV, G₀W₀'s gap is an unconverged 7.18 eV. Extrapolating the mesh, from 8 and 16 points, changes that by −0.01 eV. Extrapolating the basis, by runs with harder PAW files and cutoffs of up to 260 eV on a coarser mesh, and by a remainder that is fitted to higher cutoffs in small cells, changes it by +0.60 eV. The numerical error is about ±0.09 eV, mostly from the basis.", "Leaving out phonons usually makes so wide a gap wider than the real one, but G₀W₀ itself can fall short here, and the two errors then partly cancel: against measured gaps with the phonons' narrowing removed, G₀W₀ from r²SCAN was 0.3 eV too narrow in MgO and 0.9 in LiF.", "Spin–orbit coupling changes r²SCAN's gap by under 0.02 eV."]}, "run_times": {"this_property": ["G₀W₀@r²SCAN quasiparticle energies with their ground state, 2 runs (32 atoms, 1,092 bands, 100 eV screening cutoff): 34 s (8 k-points) and 77 s (16 k-points) on 16 vCPUs (AMD EPYC).", "G₀W₀@r²SCAN quasiparticle energies with their ground state (32 atoms, 4 k-points, 1,092 bands, 100 eV screening cutoff): 67 s on 4 vCPUs (AMD EPYC).", "G₀W₀@r²SCAN quasiparticle energies with their ground state, 2 runs (32 atoms, 4 k-points): 6.1 min (1,167 bands, 105 eV screening cutoff) and 20 min (2,197 bands, 165 eV screening cutoff) on 16 vCPUs (AMD EPYC).", "G₀W₀@r²SCAN quasiparticle energies with their ground state (32 atoms, 4 k-points, 4,244 bands, 260 eV screening cutoff): 49 min on 60 vCPUs (Intel Xeon).", "r²SCAN single point with band energies (32 atoms, 24 k-points, bands at 8 k-points): 9 s on 16 vCPUs (AMD EPYC).", "r²SCAN+SOC single point with band energies (32 atoms, 24 k-points, with a search for the band edges over many further k-points): 35 s on 16 vCPUs (AMD EPYC).", "Together these used 57 vCPU-hours."]}}